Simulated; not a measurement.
{"formula": "ScCoRhGa", "space_group": "F-43m", "property": "magnetic moments under pressure", "method": {"name": "r²SCAN, from cells of slightly less and more volume with the shape and atoms relaxed, at 0 K", "program": "dft", "known_error": "In our tests of r²SCAN on three strongly magnetic metals, the net moment's fall with pressure was within 12% of the measured one in two of them, but three times too small in YFe₂, and in 29 crystals whose d ln m/d ln V was 1 or more, another meta-GGA found no magnetic order in half, and typically differed by a factor of two in the rest."}, "notes": ["The remaining notes are on the crystal's structure and ground state.", "r²SCAN puts the magnetic metals Cr, Fe and Co too low in energy beside many of their compounds, so one that has been made can seem unstable, most of all where that element is among its competing phases.", "r²SCAN can give a metal moments that are too large, or that the real one lacks, and can choose the wrong order."], "caution": "The crystal's structure or ground state is in some doubt; see the notes after the results.", "structure": {"cell": {"a": 6.092}, "sites": [["Sc", "4a", 0, 0, 0], ["Co", "4c", 0.25, 0.25, 0.25], ["Rh", "4d", 0.75, 0.75, 0.75], ["Ga", "4b", 0.5, 0.5, 0.5]], "relaxed_in": "r²SCAN", "starting_structure": "a calculated one from the Open Quantum Materials Database"}, "values": {"log_moment_slope_with_log_volume": 4.81, "hydrostatic_bulk_modulus_GPa": 142}, "ground_state": {"method": "r²SCAN", "program": "dft", "energy_above_hull_meV_per_atom": 47, "magnetic_order": "antiferromagnetic"}, "notes_on_the_results": {"notes": ["With 2% less and more volume (steps of 0.02 in ln V), and the shape and atoms relaxed, in the same magnetic order, the pressure changes by +2.97 and −2.71 GPa, which is a bulk modulus of 142 GPa.", "The integral of the spin density's size, which is 0.35 μB per atom, changes by −10.18% when squeezed and by +9.07% when stretched, so d ln m/d ln V is 4.81.", "The remaining notes are on the crystal's structure and ground state.", "In its magnetic order, a distortion strains the crystal by up to 0.4%, which is averaged out in the structure that is given."]}, "run_times": {"this_property": ["r²SCAN relaxation in a fixed cell, 5 runs (16 atoms, 392 k-points, spin-polarised, 1 step): 29 to 43 s each on 16 vCPUs, summing to 2.9 min."]}}